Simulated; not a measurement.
{"formula": "CsScGeS3", "space_group": "P2_1/m", "property": "band gap", "method": {"name": "HSE06, without phonons or spin–orbit coupling, but for the values that name the coupling", "program": "dft", "known_error": "In our tests on 150 semiconductors to which it gave 1 to 4 eV, HSE06 missed the measured gap by 0.3 eV on average, and was up to about 1 eV too narrow in ionic ones."}, "notes": ["HSE06's band edges were sought on its k-mesh, at points where the ground state's bands lie at or near their edges, and where its own levels pointed to a narrower gap. So a place that symmetry doesn't fix is usually taken from those bands, and is only rough.", "Coordinates of k are in the reciprocal axes of the conventional cell."], "structure": {"cell": {"a": 8.677, "b": 3.768, "c": 10.745, "beta": 113.79}, "sites": [["Cs", "2e", 0.2236, 0.25, 0.2671], ["Sc", "2e", 0.6257, 0.25, 0.1509], ["Ge", "2e", 0.1343, 0.25, 0.5626], ["S", "2e", 0.1431, 0.25, 0.779], ["S", "2e", 0.5929, 0.25, 0.9059], ["S", "2e", 0.6693, 0.25, 0.408]], "relaxed_in": "r²SCAN+rVV10", "starting_structure": "a calculated one from the Open Quantum Materials Database"}, "values": {"band_gap_eV": 1.77, "gap_type": "indirect", "valence_top_at": "near k = (0.04, 0.09, −0.03)", "conduction_bottom_at": "Γ", "least_direct_gap_eV": 1.83, "least_direct_gap_at": "Γ", "band_gap_with_spin_orbit_eV": 1.76}, "ground_state": {"method": "r²SCAN+rVV10", "program": "dft", "energy_above_hull_meV_per_atom": 30, "band_gap_eV": 1.4, "magnetic_order": "none"}, "notes_on_the_results": {"notes": ["At their nearest, the two edges' k-points lie 0.15 Å⁻¹ apart.", "The gap with spin–orbit coupling is HSE06's, less the 0.01 eV that the coupling takes from the gap in r²SCAN on this structure."]}, "run_times": {"this_property": ["HSE06 single point with band energies (12 atoms, 48 k-points, bands at 6 k-points): 42 s on 16 vCPUs (Intel Xeon).", "r²SCAN single point, 2 runs (12 atoms): 8 s (32 k-points) and 17 s (120 k-points) on 4 vCPUs (Intel Xeon).", "r²SCAN single point with band energies (12 atoms, 32 k-points, bands at 86 k-points): 14 s on 16 vCPUs (Intel Xeon).", "r²SCAN single point with band energies, 2 runs (12 atoms, 32 k-points): 10 s (bands at 15 k-points) and 12 s (bands at 34 k-points) on 4 vCPUs (Intel Xeon).", "r²SCAN+SOC single point with band energies (12 atoms, 32 k-points, with a search for the band edges over many further k-points): 6 s on 16 vCPUs (AMD EPYC).", "Together these used 20 vCPU-minutes.", "Of these, the runs added for a study of the band edges with spin–orbit coupling (methods run: r²SCAN, r²SCAN+SOC) used 8.5 vCPU-minutes.", "A calculation may also rest on runs that weren't added for it."]}}